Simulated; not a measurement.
{"formula": "Zn3Ta2O8", "space_group": "C2/c", "property": "lattice thermal conductivity", "of": {"temperature_K": 300}, "method": {"name": "the phonons' Boltzmann equation with three-phonon, four-phonon and isotope scattering, and wave-like tunnelling between branches, on forces from r²SCAN", "program": "The DFT code, phono3py 4.13 and FourPhonon 1.3, with our own scripts for the force constants", "known_error": "In our test of r²SCAN near 300 K on 44 crystals that are bonded in three dimensions, it lay typically 13% above single crystals' measured values and 50% above polycrystals', and one in ten was off by a factor of 2."}, "notes": ["The crystal is taken as perfectly ordered, and any mixing of its elements on one kind of site, as in a solid solution, would usually lower the conductivity, and greatly if their masses differ widely.", "The conductivity is a mean over directions, for the perfect lattice as it is at 0 K, whether or not that survives to this temperature.", "The force constants were fitted to the forces in 70 randomly displaced supercells, with Born charges found by perturbation theory with r²SCAN.", "The strongest bonds set the cubic forces' share, which says little of a loosely held atom.", "The carriers' medians are weighted by the heat that each mode carries, and that of the free path needn't be the product of the other two. These medians follow whichever modes still carry the heat, so more scattering can raise them.", "Branches are counted from the lowest at each wavevector.", "The phonons' mesh has 250 wavevectors, and a listed mode's share of the heat is that of all its equivalent wavevectors together. The modes nearest Γ also stand for the longer waves that the mesh misses, so their shares, and those of the lowest frequencies, depend on the mesh.", "Tunnelling between branches is in the conductivity, and is left out of the shares of the heat and of the medians. Tunnelling isn't calculated again for any figure in grains, with one isotope or without four-phonon scattering.", "The grains' walls are taken to scatter every phonon.", "Wavevectors q are in the reciprocal axes of the conventional cell.", "The values leave out spin–orbit coupling.", "The remaining notes are on the crystal's structure and ground state.", "In a wide-gap oxide of Ti, V, Nb, Ta, Mo or W, the gap in r²SCAN is typically 0 to 15% below the measured edge of absorption, by our tests."], "values": {"conductivity_W_per_m_K": 5.6, "conductivity_by_axis_W_per_m_K": {"a": 6.3, "b": 5.4, "c": 5.6}, "principal_conductivities_W_per_m_K": [5.0, 5.4, 6.4], "isotopically_pure_conductivity_W_per_m_K": 5.6, "conductivity_in_100_nm_grains_W_per_m_K": 3.0, "lattice_thermal_diffusivity_mm2_per_s": 2.2, "isochoric_heat_capacity_MJ_per_m3_K": 2.59, "heat_carriers": {"median_free_path_nm": 98, "median_speed_km_per_s": 2.4, "median_lifetime_ps": 32, "percent_of_heat_capacity_that_carries_half_the_heat": 0.36}, "frequency_below_which_heat_is_carried_cm-1": {"50%": 39, "90%": 113}, "percent_of_heat_by_frequency_cm-1": {"0 to 20": 3, "20 to 40": 51, "40 to 60": 24, "60 to 80": 7, "80 to 100": 4, "100 to 120": 1, "120 to 140": 1, "140 to 160": 2, "160 to 180": 1, "180 to 200": 1, "over 200": 5}, "percent_of_heat_by_branch": {"1": 29, "2": 34, "3": 18, "4": 2, "5": 2, "6": 2, "7 to 78": 13}, "modes_that_carry_the_most_heat": [{"branch": 2, "at": "q = (0, 1/5, 0)", "equivalent_wavevectors": 2, "frequency_cm-1": 23, "speed_km_per_s": 2.8, "lifetime_ps": 150, "percent_of_heat": 4.7}, {"branch": 2, "at": "q = (0, 0, 1/5)", "equivalent_wavevectors": 2, "frequency_cm-1": 24, "speed_km_per_s": 2.9, "lifetime_ps": 140, "percent_of_heat": 4.1}, {"branch": 1, "at": "q = (0, 0, 1/5)", "equivalent_wavevectors": 2, "frequency_cm-1": 20, "speed_km_per_s": 2.7, "lifetime_ps": 150, "percent_of_heat": 3.8}, {"branch": 3, "at": "q = (0, 0, 1/5)", "equivalent_wavevectors": 2, "frequency_cm-1": 35, "speed_km_per_s": 4.5, "lifetime_ps": 46, "percent_of_heat": 3.2}, {"branch": 1, "at": "q = (0, 1/5, 0)", "equivalent_wavevectors": 2, "frequency_cm-1": 21, "speed_km_per_s": 2.6, "lifetime_ps": 120, "percent_of_heat": 3.1}, {"branch": 1, "at": "q = (1/5, 0, 0)", "equivalent_wavevectors": 2, "frequency_cm-1": 20, "speed_km_per_s": 2.4, "lifetime_ps": 130, "percent_of_heat": 2.9}, {"branch": 2, "at": "q = (1/5, 0, −1/5)", "equivalent_wavevectors": 2, "frequency_cm-1": 23, "speed_km_per_s": 2.6, "lifetime_ps": 110, "percent_of_heat": 2.7}, {"branch": 2, "at": "q = (1/5, 1/5, −1/5)", "equivalent_wavevectors": 4, "frequency_cm-1": 31, "speed_km_per_s": 2.7, "lifetime_ps": 59, "percent_of_heat": 2.6}], "heat_capacity_weighted_anharmonic_linewidth_percent_of_frequency": 2.1, "cubic_forces_at_classical_thermal_displacements_percent_of_harmonic": 17, "four_phonon_percent_of_heat_carrying_phonons_scattering": 7, "tunnelling_percent_of_conductivity": 7}, "structure": {"cell": {"a": 8.866, "b": 8.41, "c": 9.504, "beta": 116.1}, "sites": [["Zn", "4e", 0, 0.2378, 0.25], ["Zn", "8f", 0.1579, 0.4778, 0.9954], ["Ta", "8f", 0.0813, 0.1424, 0.6272], ["O", "8f", 0.04, 0.1014, 0.1045], ["O", "8f", 0.0548, 0.3639, 0.5905], ["O", "8f", 0.15, 0.1345, 0.8552], ["O", "8f", 0.1968, 0.3767, 0.3547]], "relaxed_in": "r²SCAN", "starting_structure": "a calculated one from the Materials Project"}, "ground_state": {"method": "r²SCAN", "program": "dft", "energy_above_hull_meV_per_atom": 0, "magnetic_order": "none"}, "notes_on_the_results": {"notes": ["The direction of the lowest principal value lies 17° from the normal to a and b.", "The conductivity would be 7% higher without four-phonon scattering, and unchanged in the relaxation-time approximation.", "Our own correction for the longest sound waves, which phono3py's mesh samples poorly, gives 20% of the conductivity.", "A separate calculation of its harmonic spectrum, by frozen waves, found no imaginary mode at its own wavevectors."]}, "run_times": {"this_property": ["Drawing of randomly displaced supercells: 2 s on 4 vCPUs (AMD EPYC).", "r²SCAN single point, 70 runs: from 7 s (78 atoms, 4 k-points) to 31 s (130 atoms, 6 k-points) on 16 vCPUs (AMD EPYC), summing to 16 min.", "r²SCAN single point, 4 runs (130 atoms, 1 k-point): 19 to 22 s each on 4 vCPUs (AMD EPYC), summing to 85 s.", "r²SCAN DFPT permittivity and Born charges with their ground state (26 atoms, 32 k-points, further k-points of its own for the field's response): 24 s on 16 vCPUs (AMD EPYC).", "phono3py and FourPhonon, phonon Boltzmann transport with three-phonon scattering and randomly sampled four-phonon processes, after a fit of force constants to given forces (26 atoms, 250 three-phonon q-points): 5.9 min on 16 vCPUs (AMD EPYC).", "Together these used 6.0 vCPU-hours."]}}